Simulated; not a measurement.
{"formula": "KInBr3", "space_group": "P-3", "property": "point defect", "of": {"defect": "Te on Br's site", "site": ["Br", "6g", 0.086, 0.3898, 0.1243]}, "method": {"name": "DD-RSH-CAM supercell at one k-point, with the atoms held where r²SCAN+rVV10 left them after a search in PBEsol, and corrected for its size", "program": "VASP 6.6.1, with our DFT code for the band gap and the permittivities, and pydefect 0.10.1 for the correction", "known_error": "Four deep acceptors' levels were 0.4 to 1.2 eV deeper than measured."}, "notes": ["VASP then ran DD-RSH-CAM on four of the defect's structures and on the perfect cell, with the atoms held. Those are the states that were stable in r²SCAN or might become so, and the hybrid hasn't tested any other charge. The valence-band top is the perfect cell's highest level, moved by r²SCAN's step from its k-point to the true top, and the gap of 4.7 eV is DD-RSH-CAM's by our DFT code. DD-RSH-CAM's share of exact exchange falls from 100% at short range to 29% at long range, which is the inverse of the crystal's electronic permittivity, and is half way between at 0.4 Å.", "Only the nearest neighbours are listed, so longer bonds may be left out.", "The remaining notes are on the crystal's structure and ground state.", "The gap of a halide in r²SCAN+rVV10 is typically 25 to 35% too narrow, by our tests."], "caution": "Some of these results are doubtful; see the notes after them.", "values": {"host_band_gap_eV": 4.67, "stable_charges": [1, -1], "transition_levels": [{"charges": "+1/-1", "above_valence_band_eV": 2.49, "below_conduction_band_eV": 2.18}]}, "structure": {"cell": {"a": 8.469, "c": 10.733}, "sites": [["K", "2c", 0, 0, 0.2379], ["K", "2d", "1/3", "2/3", 0.3714], ["In", "2d", "1/3", "2/3", 0.7428], ["In", "2d", "1/3", "2/3", 0.997], ["Br", "6g", 0.086, 0.3898, 0.1243], ["Br", "6g", 0.0956, 0.3811, 0.6193]], "relaxed_in": "r²SCAN+rVV10", "starting_structure": "a calculated one from the Materials Project"}, "ground_state": {"method": "r²SCAN+rVV10", "program": "our DFT code", "energy_above_hull_meV_per_atom": 0, "magnetic_order": "none"}, "notes_on_the_results": {"notes": ["Charges from +1 to −1 were calculated, in a supercell of 60 atoms whose images lie 13.7 Å apart. There, at one mean-value k-point, away from Γ, VASP relaxed ten defect structures with PBEsol, and then, with r²SCAN+rVV10, the best at each charge that the defect held. A relaxation stops, often at its first step in the second functional, once it is predicted to gain under 4 meV more in the first or 8 meV in the second, and that gain is counted. One that runs out of steps may have up to 50 meV left. The size correction (after Kumagai and Oba) uses a static permittivity of 6.9 to 7.7 by axis. Of two sites it is on the one that is lowest at a charge of −1, by 0.27 eV in PBEsol. Its other charges were started only there, and on another site its levels may differ.", "As the Fermi level rises through the gap, the defect's charge goes from +1 to −1. (+1/−1) lies 2.49 eV above the valence-band top and 2.18 eV below the conduction-band bottom. It takes more than one electron at once (negative U), and there the charge 0 lies 0.13 eV higher.", "Counting from the valence-band top, the study from r²SCAN+rVV10's energies, in HSE06's gap of 3.3 eV, has (+1/0) unsettled at 1.24 eV; (0/−1) at 2.00 eV. That puts (0/−1) 1.32 eV below HSE06's conduction-band bottom. That study's energy at a charge of 0 isn't plain r²SCAN's, whose self-interaction tends to spread a carrier. The trapped hole's energy is taken from its orbital, as calculated in the same structure without that carrier.", "At a charge of −1, it has 2 In at 2.70 to 2.91 Å, where Br had 1 In at 2.62 Å, and lies 0.5 Å off the site. At a charge of +1, it has 3 In at 2.74 to 3.04 Å, where Br had 1 In at 2.62 Å, and lies 1.0 Å off the site, and one In atom has moved 0.8 Å off its site.", "With self-interaction taken out, the study in r²SCAN traps a hole 2.00 eV from the valence-band top, at a charge of 0. Methods can differ by half an eV or more on such a carrier, even on one structure."]}, "run_times": {"this_property": ["Our DFT code, r²SCAN DFPT permittivity and Born charges with their ground state (20 atoms, 24 k-points, further k-points of its own for the field's response): 21 s on 16 vCPUs (AMD EPYC).", "Our DFT code, RPA@r²SCAN dielectric matrix at one q-point with its ground state (20 atoms, 1 k-point, 2,781 empty bands, 100 eV screening cutoff): 73 s on 16 vCPUs (AMD EPYC).", "Our DFT code, DD-RSH-CAM single point (20 atoms, 18 k-points): 2.0 min on 32 vCPUs (Intel Xeon).", "Our DFT code, r²SCAN single point (20 atoms, 18 k-points): 10 s on 4 vCPUs (AMD EPYC).", "Our DFT code, r²SCAN single point (20 atoms, 72 k-points): 9 s on 16 vCPUs (AMD EPYC).", "Our DFT code, r²SCAN single point with band energies, 2 runs (20 atoms, 18 k-points): 9 s (bands at 14 k-points) and 15 s (bands at 37 k-points) on 16 vCPUs (AMD EPYC).", "Our DFT code, r²SCAN single point with band energies (20 atoms, 18 k-points, bands at 7 k-points): 14 s on 4 vCPUs (AMD EPYC).", "Our DFT code, HSE06 single point (20 atoms, 18 k-points): 53 s on 32 vCPUs (AMD EPYC).", "Our DFT code, r²SCAN single point with band energies (20 atoms, 36 k-points, bands at 4 k-points): 13 s on 4 vCPUs (AMD EPYC).", "Our DFT code, r²SCAN DFPT Γ-point phonons, permittivity and Born charges with their ground state (20 atoms, 24 k-points, further k-points of its own for the field's response): 55 s on 16 vCPUs (AMD EPYC).", "pydefect, finite-size charge corrections, 28 runs: 2 to 4 s each on 4 vCPUs, summing to 68 s.", "Its runs, timed or not, include those on the perfect crystal, and the semilocal search for the defect's structures."]}}